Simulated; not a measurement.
{"film": "amorphous In–Zn oxide (In:Zn = 5:1)", "defect": "an oxygen vacancy", "method": "Plane-wave PAW DFT in VASP 6.6.1, with the potentials In_d, Ga_d_GW, Zn, O and H, at 450 eV, in a periodic amorphous cell of about 72 metal atoms, made self-consistent at the one k-point (¼, ¼, ¼). Each run begins with a rough one in PBEsol, which in a charged cell gives a BRMIX warning, as it starts from neutral atoms. Every run is a single point at a structure that r²SCAN relaxed in our DFT code, in a cell that a learned potential had quenched. A defect's structure is a minimum from a search about one site. It needn't be the lowest there, nor its charge the stable one. The cell has one defect for about 100 O, and a uniform background cancels any charge. Its O are matched to the perfect film's by the least movement, which also names any vacant site, and a distance from the defect is from the nearest of that site and its H. r²SCAN and LAK are meta-GGAs, and HSE06 is a screened hybrid. A shift is a core electron's binding energy, as XPS sees it, less its element's mean in the perfect cell. An initial-state shift has no hole, and is that of the depth of r²SCAN's 1s level, for the metals too. A shift with the hole comes from the cost in total energy of taking an electron from one atom's O 1s, In 3d, Ga 2p or Zn 2p shell and out of the cell, while the valence electrons relax, without spin, and the atoms and the other core electrons are held. That cost less the 1s level's depth is set against its mean over eight O, or two atoms of that metal, drawn at random from the perfect cell, and the difference is added to the initial-state shift. A defect's cell is aligned with the perfect one on the levels of the half of the atoms that lie furthest from the defect. The atoms described are any hydroxyl's O, the nearest metal to any H on metal and, where electrons are trapped, the nearby metal or pair of metals whose spheres gain most s electrons in r²SCAN. Beside an H, those must also match the metals that hold the electrons in our DFT code. If that leaves no O or no metal, the most changed one is added, which is that within 4 Å whose 1s level the defect moves most, up or down. In, Ga and Zn count as bonded to O within 2.65, 2.35 and 2.5 Å, and to H within 2.45, 2.2 and 2.25, and H to O within 1.3.", "film's_making": "The film is modelled by 7 cubic, periodic and stoichiometric cells of 174 atoms, with no surface and no hydrogen of their own. A learned potential cooled each from a melt, at 30 K/ps from 1,900 to 700 K, at no pressure. Most compositions were cooled more slowly, but those like this one then tend to crystallise. 1 more of this film's cells was dropped for beginning to crystallise. r²SCAN relaxed the cells to zero pressure, though a cube keeps a shear stress of about 1 GPa, and aged them: it put a vacancy (neutral, and +2) or a proton at each O, or a hydride beside each metal atom, relaxed, undid that and relaxed again, and kept any form that was over 0.04 eV lower with no O–O or metal–metal bond. A wider search can still find lower ones. A sputtered or ALD film isn't made so, and its structure may differ.", "known_errors": "An initial-state shift can have the wrong sign beside a defect: in our first 450 or so defects, r²SCAN's hole added 0.4 to 1.0 eV at a hydroxyl, and took 0.3 to 1.0 eV from a metal with trapped electrons, 0.2 ± 0.1 from a hydride's metal and 0.1 ± 0.2 from an O beside a vacancy. Beside a charged defect that was alone, with no free carriers, the shifts would be roughly 0.2 eV higher for each positive charge and lower for each negative one, which can be 100% of them, and that isn't added. The few drawn atoms leave the zero of the shifts with a hole unsure by about 0.04 eV, or 8% of a shift of 0.5 eV. In five defects' cells, a cutoff of 600 eV or four k-points moved r²SCAN's shifts by at most 0.01 eV, or 2% of their mean size. Between gases, such shifts were within about 5% of those of PySCF with all electrons, though each metal had only two or three gases. No larger cell was tried, and no second code has repeated a film.", "lab_check": "Against hydroxyls' measured O 1s shifts in eight crystalline hydroxides and oxyhydroxides, r²SCAN's were 14% (0.16 eV) off on average, mostly too small, which passes our bar of 25%. LAK's and HSE06's were 12% off. In amorphous InGaZnO₄, ZnGa₂O₄ and ZnAl₂O₄, seven separations of O 1s from a metal's line, less the same in that metal's own oxide, were 92% (0.23 eV) off in r²SCAN, which misses that bar, though the sources themselves scatter by 0.1 to 0.3 eV. The shifts of metal–metal bonds in GaSe and InSe had the right sign and were 33% too small, but are too few for a test. No shift at a vacancy or a hydride was checked.", "series": "XPS shifts: oxygen vacancies in amorphous In–Zn oxide (In:Zn = 5:1)", "cell": {"name": "cell 4, site 96", "atoms_with_no_defect": "In60 Zn12 O102", "side_Å": 13.25, "film's_density_g/cm³": 6.63}, "charge": "0", "metals_about_the_vacant_site_in_the_perfect_film": "In4", "atoms_within_4_Å_of_the_defect_or_described_below,_by_their_numbers_in_this_cell,_xyz_in_Å": "the vacant site: 0.00 0.00 0.00; In 38: 0.03 -1.18 1.44; In 31: -0.54 2.01 1.04; O 131: 0.73 2.23 -0.61; In 11: 2.31 0.55 -0.77; In 50: -0.07 -1.08 -2.42; O 123: 2.78 -0.53 0.99; O 152: 1.36 0.46 -2.65; O 84: 0.42 -2.76 -1.21; O 153: -2.16 -1.72 1.30; O 109: 1.13 1.70 2.29; O 132: -2.52 1.77 0.31; O 119: -2.13 -1.27 -1.89; Zn 71: -2.81 0.56 -1.25; O 102: -1.79 1.42 -2.61; In 39: -2.97 0.25 1.84; O 108: 0.04 -0.65 3.56; O 146: 0.96 -3.00 1.91; In 44: -0.46 3.04 -2.17; O 124: -1.70 1.71 2.93", "about_this_form": ["In r²SCAN this form's highest filled level lies over the conduction edge or within 0.3 eV of it, so in a larger cell the band may take its electrons."], "atoms": [{"line": "O 1s of atom 131", "is": "the most changed O within 4 Å", "neighbours_(and_how_many_O_each_metal_has)": "In at 2.10 Å (5 O), In at 2.12 Å (5 O), In at 2.30 Å (6 O), In at 2.31 Å (5 O)", "from_the_defect_Å": 2.43, "in_the_perfect_film": "In at 2.07 Å (5 O), In at 2.10 Å (6 O), In at 2.17 Å (6 O), In at 2.38 Å (6 O)", "moved_from_there_Å": 0.21, "initial-state_shift_in_r²SCAN_eV": 0.2, "of_which_the_change_from_the_perfect_film_eV": 0.45, "shift_with_the_hole_eV": {"r²SCAN": 0.07, "LAK": 0.03, "HSE06": 0.05}}, {"line": "In 3d of atom 38", "is": "a metal with a share of the trapped electrons", "neighbours": "O at 2.10, 2.19 and 2.26 Å; nearest metal In at 3.26 Å", "from_the_defect_Å": 1.86, "in_the_perfect_film": "O at 2.04, 2.05, 2.13 and 2.17 Å; nearest metal Zn at 3.32 Å", "moved_from_there_Å": 0.25, "s_electrons_gained_in_r²SCAN": 0.16, "initial-state_shift_in_r²SCAN_eV": 0.35, "of_which_the_change_from_the_perfect_film_eV": 0.0, "shift_with_the_hole_eV": {"r²SCAN": -0.59, "LAK": -0.61, "HSE06": -0.67}}], "other_atoms_within_4_Å": {"columns": "the atom (and its neighbours), its distance from the defect in Å, its initial-state shift in r²SCAN, and the change in that from the perfect film, in eV", "rows": ["In 31 (5 O, was 6 O) 2.32 0.10 0.23", "In 11 (5 O, was 6 O) 2.49 0.35 0.34", "In 50 (5 O, was 6 O) 2.65 0.65 0.49", "O 123 (In3) 2.99 0.05 0.21", "O 152 (In3Zn) 3.01 0.28 0.43", "O 84 (In3Zn, was In3) 3.05 -0.01 0.21", "O 153 (In4) 3.06 0.17 -0.12", "O 109 (In4) 3.07 0.23 0.12", "O 132 (In3Zn) 3.09 0.18 0.14", "O 119 (In3Zn) 3.12 0.28 0.12", "Zn 71 (4 O, was 5 O) 3.13 0.19 -0.05", "O 102 (In2Zn, was In3Zn) 3.47 -0.46 -0.14", "In 39 (6 O) 3.50 0.63 0.06", "O 108 (In3) 3.62 -0.23 -0.20", "O 146 (In2Zn) 3.68 0.10 -0.29", "In 44 (5 O) 3.76 -0.06 0.09", "O 124 (In4) 3.79 -0.07 -0.04"]}, "initial-state_shifts_in_r²SCAN_of_the_cell's_101_O": {"mean_change_from_the_perfect_film_of_the_12_within_4_Å_eV": 0.08, "greatest_eV": {"here": 0.91, "at_the_same_sites_in_the_perfect_film": 0.88}, "number_over_+0.8_eV": {"here": 1, "at_the_same_sites_in_the_perfect_film": 1}}, "mean_seconds_for_one_hole_on_16_vCPUs,_with_the_last_two_starting_from_r²SCAN's_orbitals": {"the start in PBEsol": 230, "r²SCAN": 368, "LAK": 573, "HSE06": 2485}, "run_times": ["r²SCAN ground state, with core levels and field gradients, in VASP, 2 runs (173 to 174 atoms): 573 to 699 s each on 16 vCPUs (AMD EPYC, Intel Xeon).", "single points with a core hole in r²SCAN, then LAK, then HSE06, in VASP, 2 runs (173 atoms): 3,507 to 3,811 s each on 16 vCPUs (AMD EPYC).", "LAK ground state, with core levels and field gradients, in VASP (173 atoms): 857 s on 16 vCPUs (AMD EPYC).", "HSE06 ground state, with core levels and field gradients, in VASP (173 atoms): 2,729 s on 16 vCPUs (Intel Xeon)."]}